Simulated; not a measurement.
{"formula": "BaYCuTe3", "space_group": "Cmcm", "property": "point defect", "of": {"defect": "Mg on Y's site"}, "method": {"name": "r²SCAN+rVV10 supercell at one k-point, searched from several starting structures in PBEsol, corrected for its size, and set against HSE06's band edges", "program": "VASP 6.6.1, with our DFT code for the band edges and the permittivity, and pydefect 0.10.1 for the correction", "known_error": "Twenty-four acceptors' levels were 0.26 eV from measured ones on average, and mostly too deep; formation energies were 0.5 eV off for Schottky and Frenkel pairs, nearly all in halides, and a like calculation of neutral oxygen vacancies was 0.8 eV off."}, "notes": ["Charges from +1 to −1 were calculated, in a supercell of 48 atoms whose images lie 9.9 Å apart. There, at one mean-value k-point, away from Γ, VASP relaxed eight defect structures with PBEsol, and then, with r²SCAN+rVV10, the best at each charge that the defect held. A relaxation stops, often at its first step in the second functional, once it is predicted to gain under 4 meV more in the first or 8 meV in the second, and that gain is counted. One that runs out of steps may have up to 50 meV left. The size correction (after Kumagai and Oba) uses a static permittivity of 13.5 to 17.6 by axis.", "Only the nearest neighbours are listed, so longer bonds may be left out.", "The remaining notes are on the crystal's structure and ground state.", "r²SCAN+rVV10 puts Cu's and Ag's filled d levels too high, so such a compound's gap is typically 0.6 to 1.1 eV too narrow, and can close.", "With spin–orbit coupling a gap in r²SCAN+rVV10 is usually too narrow, so it needn't be nearer the real one than the gap without."], "values": {"host_band_gap_eV": 1.16, "stable_charges": [0, -1], "transition_levels": [{"charges": "0/-1", "above_valence_band_eV": 0.02, "below_conduction_band_eV": 1.14, "kind": "shallow acceptor"}], "formation_energy_with_fermi_level_at_valence_band_top_eV": {"0": 0.62, "-1": 0.65}, "formation_energy_with_fermi_level_in_mid_gap_eV": 0.07, "growth_for_these_energies": {"favours_the_defect": "most", "chemical_potentials_from_elements_at_0_K_eV": {"Mg": -1.97, "Y": -4.4}, "in_equilibrium_with": ["solid Cu₅Te₄ from our own calculations", "solid MgTe from the Materials Project", "solid MgTe₂ from the Materials Project", "solid Ba₂MgTe₃ from Alexandria"]}}, "structure": {"cell": {"a": 4.41, "b": 14.79, "c": 11.355}, "sites": [["Ba", "4c", 0, 0.2507, 0.25], ["Y", "4a", 0, 0, 0], ["Cu", "4c", 0, 0.5334, 0.25], ["Te", "4c", 0, 0.9306, 0.25], ["Te", "8f", 0, 0.3625, 0.5613]], "relaxed_in": "r²SCAN+rVV10", "starting_structure": "a measured one from the Crystallography Open Database"}, "ground_state": {"method": "r²SCAN+rVV10", "program": "our DFT code", "energy_above_hull_meV_per_atom": 0, "magnetic_order": "none"}, "notes_on_the_results": {"notes": ["Aligned by the mean electrostatic potential, HSE06's valence-band top lies 0.36 eV below r²SCAN+rVV10's, and its conduction-band bottom 0.06 eV above r²SCAN+rVV10's, whose gap is 0.74 eV with the supercell's settings. These values leave out spin–orbit coupling, which narrows the ground state's gap by 0.19 eV. Unless it is said below, a deep level stays put while those edges move, so its depth changes by that edge's shift.", "The level (0/−1) is shallow: no deeper state of its hole was found by a search that began in PBEsol, and a hydrogen-like model with a calculated band mass of 0.41 free-electron masses binds it by roughly 0.023 eV.", "At a charge of −1, it has 6 Te at 2.89 to 3.04 Å and 4 Cu at 3.71 Å, where Y had 6 Te at 3.02 to 3.08 Å and 4 Cu at 3.63 Å.", "With the Fermi level less than 0.52 eV below the conduction-band bottom its energy is below zero, so it would form until it had pushed the Fermi level back."]}, "run_times": {"this_property": ["Our DFT code, r²SCAN single point, 2 runs (12 atoms): 10 s (24 k-points) and 18 s (120 k-points) on 4 vCPUs (AMD EPYC).", "Our DFT code, r²SCAN single point with band energies (12 atoms, 80 k-points, bands at 82 k-points): 15 s on 16 vCPUs (AMD EPYC).", "Our DFT code, r²SCAN single point with band energies (12 atoms, 80 k-points, bands at 17 k-points): 11 s on 4 vCPUs (AMD EPYC).", "Our DFT code, HSE06 single point with band energies (12 atoms, 48 k-points, bands at 1 k-point): 3.0 min on 16 vCPUs (AMD EPYC).", "Our DFT code, HSE06 single point (12 atoms, 48 k-points): 2.6 min on 16 vCPUs (AMD EPYC).", "Our DFT code, r²SCAN single point with band energies (12 atoms, 81 k-points, bands at 4 k-points): 20 s on 4 vCPUs (AMD EPYC).", "Our DFT code, r²SCAN DFPT Γ-point phonons, permittivity and Born charges with their ground state (12 atoms, 80 k-points, 605-point k-mesh for the density and further k-points of its own for the field's response): 2.7 min on 16 vCPUs (AMD EPYC).", "pydefect, finite-size charge corrections, 7 runs: 2 to 4 s each on 4 vCPUs (AMD EPYC), summing to 21 s.", "Its runs, timed or not, include those on the perfect crystal, and any on an element, but not those behind its hull of competing phases."]}}